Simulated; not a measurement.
{"formula": "Cs2TlInF6", "space_group": "Fm-3m", "property": "band gap", "method": {"name": "HSE06, without phonons or spin–orbit coupling, but for the values that name the coupling", "program": "dft"}, "notes": ["The change that spin–orbit coupling makes to the gap is from HSE06 made self-consistent with it.", "In our tests on five halides of Tl or Pb, HSE06's gap with the coupling was 0.4 to 1.0 eV narrower than the measured one."], "values": {"band_gap_eV": 5.33, "gap_type": "indirect", "valence_top_at": "X", "conduction_bottom_at": "L", "least_direct_gap_eV": 5.84, "least_direct_gap_at": "L", "band_gap_with_spin_orbit_eV": 5.19, "least_direct_gap_with_spin_orbit_eV": 5.7}, "structure": {"cell": {"a": 9.457}, "sites": [["Cs", "8c", 0.25, 0.25, 0.25], ["Tl", "4a", 0, 0, 0], ["In", "4b", 0.5, 0.5, 0.5], ["F", "24e", 0.28, 0, 0]], "relaxed_in": "r²SCAN", "starting_structure": "a calculated one from the Materials Project"}, "ground_state": {"method": "r²SCAN", "program": "dft", "energy_above_hull_meV_per_atom": 0, "band_gap_eV": 4.6, "band_gap_with_spin_orbit_eV": 4.46, "magnetic_order": "none"}, "notes_on_the_results": {"on_the_method": {"known_error": "In our tests on ten ionic halides to which it gave 4 to 6 eV, HSE06 was 1.1 to 2.6 eV narrower than the measured band gap."}}, "run_times": {"this_property": ["HSE06 single point with band energies, 3 runs (10 atoms): from 6 s (3×3×3 k-mesh, bands at 1 k-point) to 9 s (3×3×3 k-mesh, bands at 3 k-points) on 16 vCPUs (AMD EPYC), summing to 21 s.", "HSE06+SOC single point with band energies (10 atoms, 16 k-points, bands at 1 k-point): 21 s on 16 vCPUs (AMD EPYC).", "Together these used 11 vCPU-minutes."]}}